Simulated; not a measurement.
{"formula": "CsBe2F5", "space_group": "P4_132", "property": "elastic stiffness", "method": {"name": "r²SCAN, from the stresses under strains of about 1% with the atoms relaxed, at 0 K", "program": "our DFT code", "known_error": "In our tests of r²SCAN on semiconductors and insulators without moments, the bulk modulus was typically 6% from the measured one (167 crystals), and the shear modulus 4%, mostly too high (57)."}, "notes": ["The constants are the independent ones, in Voigt's notation.", "The first three moduli are a polycrystal's, as Hill's means of Reuss's and Voigt's bounds, and they give the sound speeds and the Debye temperature. The hydrostatic bulk modulus is a single crystal's, in the limit of zero pressure. The minimum conductivity is Cahill's estimate of what vibrations alone would carry in the same solid fully disordered, at high temperature, and isn't the crystal's.", "An elastically stable crystal can still have unstable vibrations.", "The remaining notes are on the crystal's structure and ground state.", "The gap of a halide in r²SCAN is typically 25 to 35% too narrow, by our tests."], "values": {"bulk_modulus_GPa": 25.4, "shear_modulus_GPa": 10.5, "young_modulus_GPa": 27.6, "poisson_ratio": 0.32, "elastically_stable": true, "elastic_constants_GPa": {"C11": 34.4, "C12": 20.9, "C44": 14.0}, "density_g_per_cm3": 3.32, "hydrostatic_bulk_modulus_GPa": 25.4, "bulk_modulus_bounds_GPa": [25.4, 25.4], "shear_modulus_bounds_GPa": [9.8, 11.1], "universal_anisotropy_index": 0.64, "bulk_over_shear_modulus": 2.42, "young_moduli_along_x_y_z_GPa": [18.6, 18.6, 18.6], "linear_compressibilities_along_x_y_z_per_TPa": [13.1, 13.1, 13.1], "longitudinal_sound_speed_km_per_s": 3.44, "transverse_sound_speed_km_per_s": 1.78, "mean_sound_speed_km_per_s": 1.99, "debye_temperature_K": 238, "minimum_lattice_thermal_conductivity_W_per_m_K": 0.63}, "structure": {"cell": {"a": 7.894}, "sites": [["Cs", "4a", 0.375, 0.375, 0.375], ["Be", "8c", 0.1052, 0.1052, 0.1052], ["F", "8c", 0.7532, 0.7532, 0.7532], ["F", "12d", 0.125, 0.0428, 0.2928]], "relaxed_in": "r²SCAN", "starting_structure": "a measured one from the Crystallography Open Database"}, "ground_state": {"method": "r²SCAN", "program": "our DFT code", "energy_above_hull_meV_per_atom": 0, "magnetic_order": "none"}, "notes_on_the_results": {"notes": ["The remaining notes are on the crystal's structure and ground state.", "An estimate puts this formula's other structure higher. It rests on a stored DFT result in VASP's r²SCAN+rVV10, shifted by a fit to the scale of our DFT code's r²SCAN. Only the shift depends on a structure that a learned potential relaxed."]}, "run_times": {"this_property": ["Our DFT code, r²SCAN relaxation in a fixed cell for the elastic constants, 3 runs (32 atoms, 54 k-points): from 11 s (2 steps) to 39 s (5 steps) on 16 vCPUs (AMD EPYC), summing to 85 s."]}}